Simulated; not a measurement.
{"formula": "Ca2HfZrO6", "space_group": "P2_1/c", "property": "Seebeck coefficient against doping and temperature", "of": {"carriers": "holes"}, "method": {"name": "Boltzmann equation at a constant relaxation time, on HSE06's bands with spin–orbit coupling, as our own script fitted them to its levels and r²SCAN's", "program": "The DFT code and BoltzTraP2 26.3.1", "known_error": "In our only tests with gaps over 1 eV in r²SCAN, on three oxides and TiCoSb, whose gaps reach 2.2 eV, it fell short of all 14 measured coefficients, typically by a third."}, "notes": ["BoltzTraP2 interpolated the bands from 199 k-points that symmetry leaves distinct, and misses further points near the edges by about 2 meV.", "Each mass is that of one parabolic band with as many holes and the same conductivity or Seebeck coefficient.", "The values without an axis are for grains of all orientations side by side. In so low a symmetry the axes are the conductivity's principal ones, which are found anew at each doping and temperature.", "While one sign of carrier conducts, the coefficient depends on how the relaxation time changes with energy, and not on its length. The second set of values has scattering in proportion to the density of states, which in doped crystals missed measurements by more, nearly always falling short, and sometimes had the wrong sign.", "Doping only moves the Fermi level in the static crystal's bands, which is crude at 10²¹ per cm³. Phonon drag and polarons are left out, and whether the crystal can be so doped or so heated isn't calculated.", "The remaining notes are on the crystal's structure and ground state.", "The gap in r²SCAN is typically 20 to 30% too narrow, by our tests."], "caution": "Some of these results are doubtful; see the notes after them.", "structure": {"cell": {"a": 5.567, "b": 5.753, "c": 9.737, "beta": 124.85}, "sites": [["Ca", "4e", 0.2367, 0.051, 0.7501], ["Hf", "2a", 0, 0, 0], ["Zr", "2d", 0.5, 0, 0.5], ["O", "4e", 0.1407, 0.2016, 0.4436], ["O", "4e", 0.2449, 0.6998, 0.444], ["O", "4e", 0.3549, 0.0401, 0.2489]], "relaxed_in": "r²SCAN", "starting_structure": "a calculated one from the Alexandria database"}, "values": {"net_doping_per_cm3": [1e+18, 1e+19, 1e+20, 1e+21], "seebeck_coefficient_microvolt_per_K": {"300 K": [596, 400, 220, 97], "600 K": [762, 564, 370, 197], "900 K": [854, 656, 459, 271]}, "seebeck_coefficient_with_scattering_by_density_of_states_microvolt_per_K": {"300 K": [486, 291, 115, -14], "600 K": [642, 444, 248, 71], "900 K": [730, 531, 334, 144]}, "seebeck_coefficient_by_axis_microvolt_per_K": {"best conducting": {"300 K": [578, 382, 198, 62], "600 K": [727, 529, 334, 160], "900 K": [818, 620, 423, 236]}, "second": {"300 K": [619, 423, 247, 153], "600 K": [824, 626, 430, 243], "900 K": [895, 697, 499, 305]}, "third": {"300 K": [673, 478, 305, 130], "600 K": [796, 598, 403, 227], "900 K": [883, 684, 487, 296]}}, "conductivity_over_relaxation_time_1e18_per_ohm_m_s": {"300 K": [0.018, 0.18, 1.6, 9.0], "600 K": [0.0069, 0.069, 0.67, 5.3], "900 K": [0.004, 0.04, 0.4, 3.6]}, "conductivity_over_relaxation_time_by_axis_1e18_per_ohm_m_s": {"best conducting": {"300 K": [0.04, 0.39, 3.4, 15], "600 K": [0.012, 0.12, 1.2, 8.2], "900 K": [0.0059, 0.059, 0.58, 5.0]}, "second": {"300 K": [0.0079, 0.078, 0.72, 6.7], "600 K": [0.0047, 0.047, 0.47, 4.4], "900 K": [0.0035, 0.035, 0.35, 3.3]}, "third": {"300 K": [0.0066, 0.066, 0.66, 5.2], "600 K": [0.0039, 0.039, 0.38, 3.3], "900 K": [0.0026, 0.026, 0.26, 2.5]}}, "fermi_level_below_the_valence_band_top_eV": {"300 K": [-0.11, -0.05, 0.02, 0.1], "600 K": [-0.33, -0.21, -0.09, 0.04], "900 K": [-0.58, -0.4, -0.22, -0.04]}, "conductivity_mass_in_electron_masses": {"300 K": [1.6, 1.6, 1.8, 3.1], "600 K": [4.1, 4.1, 4.2, 5.3], "900 K": [7.0, 7.0, 7.1, 7.8]}, "seebeck_mass_in_electron_masses": {"300 K": [2.2, 2.2, 2.5, 3.5], "600 K": [4.0, 4.0, 4.1, 4.7], "900 K": [5.4, 5.5, 5.5, 5.8]}, "highest_power_factor_over_relaxation_time_1e10_W_per_m_K2_s": {"300 K": 9.3, "600 K": 21, "900 K": 26}, "doping_at_that_power_factor_per_cm3": {"300 K": 4e+20, "600 K": 1e+21, "900 K": 1e+21}, "seebeck_coefficient_at_that_power_factor_microvolt_per_K": {"300 K": 137, "600 K": 197, "900 K": 271}, "gap_of_these_bands_eV": 5.83}, "ground_state": {"method": "r²SCAN", "program": "dft", "energy_above_hull_meV_per_atom": 0, "magnetic_order": "none"}, "notes_on_the_results": {"notes": ["The bands are r²SCAN's, corrected by a fit to HSE06's own levels at 38 k-points. Near the edges the fit misses a point that is left out of it by about 5 meV, on average.", "The bands have a gap of 5.83 eV, against a gap of 4.74 eV in r²SCAN with spin–orbit coupling.", "Within 0.3 eV of their top, the valence bands have maxima at Γ (one valley), at Γ (one valley, 0.07 eV lower), at the zone-boundary point k = (0.5, 0.5, −0.5) (one valley, 0.15 eV lower), at the zone-boundary point k = (0, 0, 0.5) (one valley, 0.15 eV lower) and further off at other points. Here k is in the reciprocal axes of the conventional cell. Valleys with a barrier of under 15 meV between them count as one.", "The highest power factor is sought among the dopings of 10¹⁷ to 10²¹ per cm³ that give the coefficient the carriers' own sign, and leave the Fermi level within 0.5 eV of the gap. At 600 and 900 K it is still rising at one of those limits."]}, "run_times": {"this_property": ["r²SCAN+SOC single point with band energies, 6 runs (20 atoms, 36 k-points): from 24 s (bands at 8 k-points) to 81 s (bands at 64 k-points) on 16 vCPUs (Intel Xeon), summing to 5.1 min.", "Gaussian-process model of a hybrid's correction to the bands, 3 runs: 1 to 2 s each on 4 vCPUs (AMD EPYC), summing to 5 s.", "HSE06+SOC single point with band energies, 4 runs (20 atoms, 18 k-points, light settings): from 90 s (bands at 6 k-points) to 2.3 min (bands at 9 k-points) on 32 vCPUs (Intel Xeon), summing to 7.4 min.", "BoltzTraP2, band interpolation and Boltzmann transport (20 atoms, 22 bands, 199 irreducible k-points): 6 s on 4 vCPUs (AMD EPYC).", "BoltzTraP2, band interpolation and search for valleys (20 atoms, 22 bands, 199 irreducible k-points): 3 s on 4 vCPUs (AMD EPYC).", "Together these used 5.3 vCPU-hours."]}}